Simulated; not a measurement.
{"property": "XPS core-level shifts at a defect", "host": "quartz-type GeO₂", "formula": "GeO2", "space_group": "P3_121", "defect": "F on a site of O next to a vacancy of Ge", "symbol": "F_O–v_Ge(-1)", "charge": -1, "series": ["Core-level shifts of F in quartz-type GeO₂", "Core-level shifts of the host's atoms around a guest on a site of O next to a vacancy of Ge in quartz-type GeO₂"], "method": "Every value is calculated by DFT, and not measured, in the plane-wave PAW program VASP 6.6.1. The cell has 126 sites, on a lattice from r²SCAN in our DFT code, with one mean-value k-point, a cutoff of 410 eV, a finer grid for the density than usual and the PAW files F, Ge_d_GW and O. The start is the lowest state of this charge in an earlier search of many sites, shapes and spins, in r²SCAN and HSE06. Its relaxation is in the meta-GGA r²SCAN, as a closed shell. That state's bonds, charges and core levels are used to choose at most three atoms, within 5.5 Å of the defect. On that structure, r²SCAN, the screened hybrid HSE06 and the GGA PBEsol give each one's binding energy as the difference of two total energies (ΔSCF), without and with a whole core hole. Its electron leaves the cell, the valence electrons relax, and the atoms and the other core electrons are held. The hole has no spin, and there is no spin–orbit coupling. Such an energy holds a constant of the PAW file, so only its shift is given, from a reference in the same supercell. Our own code aligns each cell with the perfect one by its far atoms' core levels, and takes out the potential of a charged defect's images, as Kumagai and Oba's point charges (Phys. Rev. B 89, 195205) in the crystal's calculated static permittivity. Bader charges are from critic2, with the smooth valence density summed in the whole density's basins, so they can differ from all-electron ones. The warm-ups start from neutral atoms' density, which in a charged cell draws a harmless warning from VASP's mixer (BRMIX).", "definitions": "A positive shift is to a higher binding energy. It's that between two peaks of one sample, with one Fermi level, in the limit of few defects. A defect that moves the Fermi level also moves all the peaks together, which isn't counted. A charged defect's own potential is counted, with no screening by free carriers or by a nearby defect of the other sign. The initial-state part is from the Kohn–Sham core level in the ground state, and the screening part is the rest, which is negative where the electrons screen the hole better than at the reference. The final state is the one that an SCF with a closed shell reached, and there are no satellites, widths or intensities. Few atoms lie beside a dilute defect, so a shift doesn't show that its peak could be seen. A small v is a vacancy.", "lab_check": "This method missed its lab check, whose mark was a mean miss of 25%. On 36 shifts of a host's atom with one or two known bonds changed, r²SCAN's mean miss was 0.63 eV, or 56% of the measured shifts' mean size (59% in HSE06 and 52% in PBEsol). Of the 34 that were measured at 0.3 eV or more, it gave 33 the right sign and 1 almost no shift, but it gave the smaller shift of Si–H in silicon the wrong sign. All are lines of O, C, Si, Ge or As, so no metal's line was checked, and none was measured at a lone defect in a bulk crystal. They are of the same bond at a surface, at an interface or in a film, where its strain, screening and charge differ. Our shift was too large in 13 of the 14 where our defect was charged (mostly O–H), and too small in 15 of the 22 where it was neutral. On 6 shifts between two forms of a guest, mostly in heavily doped or implanted samples, r²SCAN's mean miss was 2.55 eV (89%), with every sign right. Most of that miss is from two shifts in SiO₂ between forms of opposite charge, which it made about 2.5 times too large.", "known_error": "In our tests in r²SCAN, a cell about twice as large moved 35 shifts at 16 charged defects by a mean 0.02 eV (1.5% of their mean size) and at most 0.08, and 12 shifts at 6 neutral ones by a mean 0.04 eV (6%) and at most 0.15, at a deep defect in silicon. A cutoff of 600 eV with harder PAW files for the light elements moved 20 shifts by a mean 0.01 eV (0.7%). Like atoms' core levels in the perfect cells differ by up to 0.04 eV, and mostly by under 0.01, so a shift of under 0.1 eV means little. Searching 61 defects again, with three times the random moves, found a lower state at 7 of their 183 stable charges (4%).", "lines": [{"line": "F 1s", "atom": "F3", "which": "the defect's own F", "neighbours_in_r²SCAN": "1 Ge at 1.72 Å", "Bader_charge_in_r²SCAN_e": -0.7, "against": "the line of F_O(+1) in the same crystal", "shift_eV": {"r²SCAN": -3.14, "HSE06": -3.19, "PBEsol": -2.99}, "agreement_between_methods": "The three methods agree on the sign. They span 0.20 eV, or 6% of their mean size.", "parts_in_r²SCAN_eV": {"initial_state": -3.43, "screening": 0.29}, "alignment_and_images_included_in_r²SCAN_eV": -1.14, "reference_sites_in_r²SCAN": [{"neighbours": "2 Ge at 1.88 to 1.92 Å", "Bader_charge_e": -0.74}]}, {"line": "O 1s", "atom": "O1", "which": "part of the defect itself, on no site of O's own or sharing one", "neighbours_in_r²SCAN": "1 O at 1.48 Å and 1 Ge at 1.82 Å", "Bader_charge_in_r²SCAN_e": -0.58, "against": "the line of O in the perfect crystal", "note": "With the hole the lowest empty level lies only 0.11 eV in r²SCAN and 0.06 eV in PBEsol above the highest filled one, at this k-point, and the far atoms feel only part of the charge that they do of a hole in the perfect crystal (73% in PBEsol). So some charge may have fallen towards that hole, or another final state may lie close by, and this shift is less sure.", "shift_eV": {"r²SCAN": 0.66, "HSE06": 0.74, "PBEsol": 0.64}, "agreement_between_methods": "The three methods agree on the sign. They span 0.10 eV, or 15% of their mean size.", "parts_in_r²SCAN_eV": {"initial_state": 0.81, "screening": -0.15}, "alignment_and_images_included_in_r²SCAN_eV": -0.61, "reference_sites_in_r²SCAN": [{"neighbours": "2 Ge at 1.75 to 1.76 Å", "Bader_charge_e": -1.26}]}, {"line": "Ge 2p", "atom": "Ge6", "which": "the Ge whose bonds the defect changes most, or one of several such, which is on or near a site of its own, 1.7 Å from the nearest part of the defect", "neighbours_in_r²SCAN": "1 F at 1.72 Å and 3 O at 1.74 to 1.75 Å", "Bader_charge_in_r²SCAN_e": 2.56, "against": "the line of Ge in the perfect crystal", "shift_eV": {"r²SCAN": -0.08, "HSE06": -0.06, "PBEsol": -0.1}, "agreement_between_methods": "The three methods agree that it's within 0.1 eV of zero. They span 0.04 eV.", "parts_in_r²SCAN_eV": {"initial_state": -0.25, "screening": 0.17}, "alignment_and_images_included_in_r²SCAN_eV": -0.57, "reference_sites_in_r²SCAN": [{"neighbours": "4 O at 1.75 to 1.76 Å", "Bader_charge_e": 2.52}]}], "structure_in_r²SCAN": {"shape": "One O lies between the sites, with 1 O at 1.48 Å and 1 Ge at 1.82 Å. One O lies between the sites, with 2 Ge at 1.75 to 1.92 Å. One F lies on a 2-fold site of O, with 1 Ge at 1.72 Å. A 2-fold site of O is empty, 1.39 Å from the O, 3.87 Å from the O and 3.01 Å from the F. A 4-fold site of Ge is empty, 1.19 Å from the O, 2.87 Å from the O and 1.86 Å from the F. A 2-fold site of O is empty, 2.44 Å from the O, 1.23 Å from the O and 2.86 Å from the F.", "largest_force_eV_per_Å": 0.04, "triplet_above_the_closed_shell_at_this_structure_and_k_point_eV": 3.01, "nearest_and_most_shifted_atoms": {"columns": "atom, x, y and z (Å from the defect's middle), Bader charge (e), and initial-state shift (eV; F 1s, Ge 2p and O 1s) from its own site in the perfect crystal, or for one of the defect's own atoms from its reference", "rows": ["O1 0.421 -0.493 -1.234 -0.58 +0.81", "O2 -1.347 1.967 0.221 -1.22 -1.84", "F3 -0.147 -1.634 1.378 -0.70 -3.43", "O4 -0.568 -1.542 -1.557 -0.62 +0.94", "Ge5 1.986 -0.939 -2.044 +2.49 -0.29", "Ge6 0.891 -2.944 1.787 +2.56 -0.25", "Ge7 -1.907 1.653 1.845 +2.44 -1.06", "Ge8 -2.425 3.536 0.002 +2.50 -1.14", "O9 3.430 -0.996 -1.085 -1.30 -0.53", "O10 -3.045 3.012 1.686 -1.26 -1.42", "O11 -1.011 4.336 -0.808 -1.23 -1.22", "O12 1.834 -3.269 0.350 -1.25 -0.29", "O13 -0.149 -4.258 2.271 -1.26 -0.33", "O14 -3.457 2.938 -1.337 -1.27 -1.01", "Ge15 -2.244 -0.986 -1.966 +2.48 -0.23", "O16 2.185 0.167 -3.396 -1.27 -0.43", "O17 -3.191 5.190 0.295 -1.25 -1.25"]}, "references": {"F_O(+1)": "One F lies on a 2-fold site of O, with 2 Ge at 1.88 to 1.92 Å."}, "primitive_cell_Å": ["4.9873 0.0000 0.0000", "-2.4936 4.3191 0.0000", "0.0000 0.0000 5.6746"], "supercell_matrix": [[0, 1, -2], [2, -1, 0], [-3, -2, 0]], "nearest_image_Å": 12.4}, "run_times": ["r²SCAN relaxation in VASP, with core levels and a triplet's single point, 2 runs (125 to 126 atoms): 1,260 to 3,736 s each on 16 vCPUs (AMD EPYC, Intel Xeon).", "r²SCAN relaxation of the perfect cell in VASP, with core levels (126 atoms): 855 s on 16 vCPUs (AMD EPYC).", "r²SCAN single point in VASP, and its Bader charges in critic2, 3 runs (125 to 126 atoms): 316 to 609 s each on 16 vCPUs (AMD EPYC, Intel Xeon).", "r²SCAN single points without a core hole and with each, in VASP, from a semilocal warm-up, 4 runs (125 to 126 atoms): 389 to 1,272 s each on 16 vCPUs (AMD EPYC, Intel Xeon).", "HSE06 single point without a core hole, in VASP, from a semilocal warm-up, 3 runs (125 to 126 atoms): 1,327 to 1,777 s each on 16 vCPUs (AMD EPYC, Intel Xeon).", "HSE06 single point with a core hole, in VASP, from a semilocal warm-up, 6 runs (125 to 126 atoms): 1,025 to 1,854 s each on 16 vCPUs (AMD EPYC, Intel Xeon).", "PBEsol single points without a core hole and with each, in VASP, from a semilocal warm-up, 4 runs (125 to 126 atoms): 196 to 3,831 s each on 16 vCPUs (AMD EPYC, Intel Xeon).", "PBEsol single point without a core hole, in VASP, from a semilocal warm-up (126 atoms): 123 s on 16 vCPUs (AMD EPYC)."]}